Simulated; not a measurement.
{"formula": "V8N", "space_group": "P4_2/mnm", "property": "surface energy and work function", "of": {"face": "(1 1 0)", "terminations": ["V, with 2 V at 0.21 Å beneath it as cut", "V4N2, with V at 1.38 Å beneath it as cut"]}, "method": {"name": "r²SCAN on a slab", "program": "dft", "known_error": "In our r²SCAN tests, work functions were 0.2 eV too low on average and up to 0.7 (37 faces of 16 crystals), and five elements' mean surface energies within 21% of measurement; compounds' are untested."}, "notes": ["The surface stress is rough: in our test on one face of a metal, it went from 0.8 to 1.9 N/m with the mesh and the thickness.", "The cut breaks 63.3 V–V (2.49 to 3.17 Å) and 8.3 V–N (1.93 to 2.02 Å) bonds per nm², for the two new faces together.", "The slab's two sides differ, so its energy and stress are their means, and any pair of numbers is in the order of the terminations.", "The slab is bare and stoichiometric. A learned potential (PET-OMat) chose its cut and starting positions, from which r²SCAN relaxed it, with its middle held. A reconstruction may have been missed, and no other thickness was tried."], "structure": {"cell": {"a": 8.678, "c": 2.959}, "sites": [["V", "4f", 0.1569, 0.1569, 0], ["V", "4f", 0.3877, 0.3877, 0], ["V", "8i", 0.1149, 0.6268, 0], ["N", "2a", 0, 0, 0]], "relaxed_in": "r²SCAN", "starting_structure": "a calculated one from the Materials Project", "slab": {"atoms": 36, "thickness_A": 12.3, "surface_cell": {"a": 2.96, "b": 12.27, "gamma": 90.0}}}, "values": {"mean_surface_energy_J_per_m2": 2.69, "work_function_eV": [3.65, 3.78], "mean_tensile_surface_stress_averaged_over_directions_N_per_m": 2.5, "outer_atoms_move_out_from_slab_middle_A": [{"V": -0.23}, {"V": -0.14, "N": {"least": -0.01, "greatest": 0.2}}]}, "ground_state": {"method": "r²SCAN", "program": "dft", "energy_above_hull_meV_per_atom": 0, "magnetic_order": "none"}, "notes_on_the_results": {"notes": ["Another cut of this face gives 2.81 J/m², as the mean of its two sides."]}, "run_times": {"this_property": ["The learned potential PET-OMat, first guess at the structure, which DFT may not use (18 atoms): 8 s on 4 vCPUs (Intel Xeon).", "The learned potential PET-OMat, screening and relaxations of candidate slabs, 3 runs (at most 112 atoms): from 58 s (1 face) to 3.1 min (9 faces) on 16 vCPUs, summing to 6.2 min.", "r²SCAN relaxation in a fixed cell, 4 runs (cell with vacuum): from 39 s (36 atoms, 39 k-points, 5 steps) to 3.8 min (54 atoms, 26 k-points, 8 steps) on 16 vCPUs (AMD EPYC), summing to 9.0 min.", "r²SCAN single point, 8 runs: from 31 s (18 atoms, 1,064 k-points) to 2.2 min (54 atoms, 57 k-points, cell with vacuum) on 16 vCPUs (AMD EPYC), summing to 9.5 min.", "Together these used 6.6 vCPU-hours.", "These runs were for 4 cuts of its faces together."]}}